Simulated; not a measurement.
{"formula": "NaHgBr3", "space_group": "P-1", "property": "effective masses", "method": {"name": "r²SCAN+rVV10 without spin–orbit coupling or phonons, as the bare bands' conductivity masses, averaged over each edge's carriers at 300 K", "program": "The DFT code and BoltzTraP2 26.3.1", "known_error": "In our tests against HSE06 with spin–orbit coupling, r²SCAN's mean masses were 8% off for the electrons of 12 semiconductors and 13% off for the holes of nine, which were mostly too light."}, "notes": ["A carrier's mass is the harmonic mean over directions.", "The distance to the next band is the least at one k-point, among the states within 0.1 eV of the edge.", "Spin–orbit coupling on its heavy atoms can change the masses markedly.", "Coordinates of k are in the reciprocal axes of the conventional cell.", "The remaining notes are on the crystal's structure and ground state.", "The gap of a halide in r²SCAN+rVV10 is typically 25 to 35% too narrow, by our tests."], "caution": "The crystal's structure or ground state is in some doubt; see the notes after the results.", "values": {"electron_mass_mₑ": 0.41, "electron_masses_by_direction_mₑ": {"at 14° from [1−11]": 0.29, "at 22° from [110]": 0.45, "at 22° from [011]": 0.57}, "electron_density_of_states_mass_mₑ": 0.4, "effective_density_of_conduction_states_at_300_K_per_cm3": 6.5e+18, "conduction_bottom_at": "Γ", "distance_to_the_next_conduction_band_eV": 0.98, "hole_mass_mₑ": 2.8, "hole_masses_by_direction_mₑ": {"at 22° from the normal to the bc plane": 1.6, "at 16° from b": 2.9, "at 19° from [10−1]": 7.5}, "hole_density_of_states_mass_mₑ": 5.4, "effective_density_of_valence_states_at_300_K_per_cm3": 3.1e+20, "valence_top_at": "near k = (0.06, −0.22, 0)", "distance_to_the_next_valence_band_eV": 0.08}, "structure": {"cell": {"a": 6.816, "b": 7.246, "c": 8.026, "alpha": 120.15, "beta": 96.75, "gamma": 110.46}, "sites": [["Na", "2i", 0.1592, 0.3033, 0.3526], ["Hg", "2i", 0.3805, 0.7339, 0.1898], ["Br", "2i", 0.0887, 0.8186, 0.0575], ["Br", "2i", 0.2396, 0.8112, 0.5539], ["Br", "2i", 0.4554, 0.5179, 0.769]], "relaxed_in": "r²SCAN+rVV10", "starting_structure": "a calculated one from the Alexandria database"}, "ground_state": {"method": "r²SCAN+rVV10", "program": "dft", "energy_above_hull_meV_per_atom": 36, "magnetic_order": "none"}, "notes_on_the_results": {"notes": ["The remaining notes are on the crystal's structure and ground state.", "The crystal's relaxation moved far from the starting structure.", "The crystal's strongest bonds, judged by their lengths, formed layers before its relaxation, and now form a three-dimensional network."]}, "run_times": {"this_property": ["r²SCAN+rVV10 single point with band energies, 5 runs (10 atoms, 36 k-points): from 5 s (bands at 92 k-points) to 24 s (bands at 320 k-points) on 16 vCPUs, summing to 55 s.", "r²SCAN+rVV10 single point with band energies (10 atoms, 36 k-points, bands at 1 k-point): 11 s on 4 vCPUs (Intel Xeon).", "BoltzTraP2, band interpolation and Boltzmann transport (10 atoms, 6 bands, 606 irreducible k-points): 8 s on 4 vCPUs (AMD EPYC).", "Together these used 16 vCPU-minutes."]}}